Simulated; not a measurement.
{"material": "amorphous Si₇₃H₂₇ at 2.288 g/cm³", "nominal_atomic_percent": {"H": 27.0, "Si": 73.0}, "how_its_cells_were_made": "Learned potentials (NEPs) cooled 6 melts of about 126 atoms (starting temperature 1700 to 2100 K) at 4.7 to 280 K/ps, at the stated density. Of several coolings of each, the amorphous one of lowest energy was annealed by the learned potential PET-MAD. The amorphous ones were 5 from NEP89 and 1 from the NEP fitted to PBEsol. VASP, in r²SCAN+rVV10 without spin, then relaxed each glass's atoms at 0 K. Springs hindered gas molecules from forming while it was hot. The density is an input. So fast a quench leaves far more dangling bonds than a real film has, and the composition may really crystallise or unmix.", "cell": "Number 5 of 6. One cell's values scatter about the glass's.", "atoms_in_the_cell": {"H": 34, "Si": 92}, "structure": {"method": "A learned potential's quench, last relaxed in r²SCAN+rVV10 by our DFT code.", "cubic_cell_side_angstrom": 12.386, "positions_angstrom": {"H": [[6.42, 9.16, 9.38], [2.38, 10.79, 5.05], [9.45, 7.34, 6.38], [6.96, 11.71, 5.38], [9.09, 2.82, 7.68], [12.27, 7.17, 1.57], [7.94, 8.79, 7.7], [10.87, 0.23, 3.84], [10.86, 5.93, 9.4], [11.65, 5.52, 3.62], [4.1, 4.8, 10.19], [7.44, 4.29, 6.78], [9.82, 3.16, 11.37], [7.34, 9.32, 1.88], [7.75, 6.48, 6.88], [9.01, 7.08, 8.5], [9.51, 5.95, 11.42], [10.65, 3.29, 5.84], [4.65, 6.23, 7.21], [1.44, 1.76, 8.55], [6.18, 10.73, 7.18], [5.14, 1.46, 2.05], [6.28, 7.93, 0.27], [10.29, 9.11, 5.14], [11.91, 5.54, 6.36], [6.41, 6.18, 5.15], [7.62, 7.29, 10.93], [9.44, 5.16, 7.46], [3.72, 3.72, 2.82], [9.31, 0.4, 6.99], [8.25, 9.1, 12.23], [9.44, 10.4, 7.35], [6.61, 7.01, 8.73], [7.81, 10.47, 8.7]], "Si": [[7.26, 7.87, 6.76], [0.34, 10.28, 7.51], [9.98, 7.64, 1.84], [4.18, 7.19, 3.04], [4.75, 5.87, 11.0], [9.26, 4.15, 1.39], [8.84, 4.74, 3.64], [10.32, 5.89, 0.29], [7.96, 0.21, 2.93], [2.05, 5.61, 0.92], [2.27, 7.5, 5.77], [7.49, 10.36, 11.95], [12.23, 10.29, 3.65], [3.76, 12.28, 8.29], [0.1, 7.79, 11.12], [7.53, 3.6, 12.27], [5.23, 9.44, 10.21], [9.39, 4.06, 8.45], [10.34, 7.32, 9.12], [11.96, 8.08, 7.64], [10.32, 8.48, 11.06], [4.34, 11.55, 10.39], [5.65, 4.81, 0.49], [4.97, 7.69, 7.33], [3.68, 3.93, 1.34], [3.87, 3.94, 7.64], [3.07, 5.76, 4.51], [6.79, 6.41, 10.07], [2.12, 8.75, 10.89], [10.49, 10.7, 10.52], [7.22, 1.36, 11.85], [5.58, 10.85, 0.84], [10.45, 6.42, 3.78], [5.98, 1.45, 3.29], [5.05, 8.72, 0.02], [10.94, 2.6, 1.8], [5.07, 0.48, 12.12], [5.62, 12.1, 6.96], [11.06, 9.74, 1.75], [0.46, 8.43, 0.96], [7.38, 8.78, 4.62], [7.77, 8.01, 2.45], [0.78, 4.04, 10.27], [2.65, 10.39, 7.57], [2.51, 10.9, 11.76], [2.41, 8.54, 2.26], [8.26, 1.03, 9.8], [3.46, 3.63, 5.37], [1.3, 1.58, 1.64], [3.26, 1.88, 0.37], [11.77, 1.07, 0.09], [3.54, 2.07, 8.97], [4.78, 0.09, 4.74], [1.21, 5.82, 3.07], [7.44, 2.92, 6.17], [1.33, 11.96, 2.82], [1.1, 3.03, 5.06], [6.6, 5.26, 4.0], [8.07, 11.02, 4.65], [3.36, 8.63, 8.91], [10.56, 11.52, 0.33], [0.27, 4.33, 6.84], [0.09, 1.27, 8.06], [6.93, 1.45, 7.85], [11.51, 3.22, 8.87], [5.11, 8.98, 4.14], [10.69, 7.76, 5.66], [5.67, 3.09, 8.95], [9.93, 1.31, 3.43], [2.13, 2.19, 10.77], [10.37, 1.98, 10.61], [5.69, 3.26, 4.62], [1.92, 4.94, 8.42], [9.61, 11.47, 6.33], [1.68, 7.16, 7.98], [1.04, 0.15, 11.03], [0.9, 8.16, 4.01], [2.91, 10.73, 1.7], [11.79, 11.37, 5.65], [3.28, 7.23, 12.16], [9.46, 2.94, 4.99], [8.32, 11.13, 9.92], [4.89, 10.9, 3.0], [0.51, 3.47, 2.84], [8.39, 12.16, 0.72], [6.11, 6.41, 2.07], [3.81, 9.17, 6.0], [0.69, 0.9, 5.87], [12.15, 11.71, 9.27], [0.18, 5.58, 11.89], [7.55, 4.25, 9.97], [2.48, 12.28, 4.82]]}}, "density": {"method": "It's an input.", "g_per_cm3": 2.29}, "pressure": {"method": "The static pressure at that density, in r²SCAN+rVV10 by our DFT code.", "known_error": "It was within 1.5 GPa of VASP's in 19 films. It depends on the quench, and isn't a prediction of a deposited film's stress.", "gpa": 5.3}, "thermal_conductivity": {"method": "Calculated by the harmonic theory of Allen and Feldman, in r²SCAN+rVV10 without spin, by our plane-wave PAW DFT code. That relaxed the cell's atoms again at its volume, to 0.003 eV/Å, and found its force constants by perturbation theory, at 500 eV and the k-point (¼, ¼, ¼). They were interpolated to 4×4×4 wavevectors. The long-ranged forces of the Born charges are left out in this cell, where the filled and empty levels at that k-point, which may be a defect's, lie within 0.5 eV, and the levels there are smeared by 0.05 eV. A mode's diffusivity sums its couplings to the others by the heat flux, and we gave that sum's delta function a Gaussian's standard deviation of 1.1 meV, which is four spacings of the lower half of the modes. The modes have Bose–Einstein statistics, and the structure is frozen at every temperature. Anharmonicity, the long free paths of sound waves, any electrons' heat and a film's interfaces are left out.", "known_error": "It failed its check, and can read far too low. For 17 films of silicon nitride, silicon and carbon at room temperature, it gave a median 0.7 of the measured value, and 0.4 to 1.0 for eight in ten. It told them apart no better than one constant does. Hydrogenated silicon came out at a third of the measured value, and a bulk diamond-like carbon at under a tenth. Three carbon films read 0.8 to 1.5 at room temperature, and 0.4 to 0.9 at 100 K.", "cautions": ["Some of these results are doubtful; see the notes after them."], "at_300_k_w_per_m_k": 0.597, "along_x_y_and_z_at_300_k_w_per_m_k": [0.599, 0.595, 0.597], "by_temperature_w_per_m_k": {"100 K": 0.364, "150 K": 0.467, "200 K": 0.531, "250 K": 0.571, "300 K": 0.597, "400 K": 0.627, "500 K": 0.643, "600 K": 0.652}, "notes_on_the_results": {"cautions": ["In this cell, halving or doubling the Gaussian changes the value at 100 K by 12%."]}}, "run_times": ["r²SCAN+rVV10 relaxation, perturbation theory and Allen–Feldman sums in our DFT code (126 atoms): 1,662 s on 16 vCPUs (AMD EPYC)."]}